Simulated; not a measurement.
{"formula": "ThNpS3", "space_group": "Pnma", "property": "band gap", "method": {"name": "HSE06, without phonons or spin–orbit coupling", "program": "dft", "known_error": "We have no test on such magnets, and in our tests on four magnetic dioxides of actinides HSE06 missed the measured gap by 0.3 eV on average."}, "notes": ["HSE06's band edges were sought on its k-mesh, at points where the ground state's bands lie at or near their edges, and where its own levels pointed to a narrower gap. So a place that symmetry doesn't fix is usually taken from those bands, and is only rough.", "HSE06 with spin–orbit coupling isn't set up here for magnets.", "Spin–orbit coupling, which is left out, splits a partly filled f shell, and may change this gap markedly.", "Coordinates of k are in the reciprocal axes of the conventional cell.", "The remaining notes are on the crystal's structure and ground state.", "A partly filled 5f shell has several states in r²SCAN, and a calculation can end in one that is up to 0.1 eV per atom above the lowest, with another gap and another ranking of the magnetic orders. In our tests, r²SCAN's volumes for metals with moments on uranium, plutonium or americium ran from 6% too small to 15% too large.", "The ground state's moments on neptunium are the spins alone, without the orbital moments that spin–orbit coupling brings. The real moments on neptunium, and their order, may be quite different, and in many such metals they vanish.", "DFT can miss strong correlation in the 5f bands of neptunium, so the real states at the Fermi level may be quite different.", "r²SCAN can give a metal moments that are too large, or that the real one lacks, and can choose the wrong order."], "caution": "The crystal's structure or ground state is in some doubt; see the notes after the results.", "values": {"band_gap_eV": 0.18, "gap_type": "indirect", "valence_top_at": "near k = (0, 0.33, 0)", "conduction_bottom_at": "near k = (0.11, 0, 0)", "least_direct_gap_eV": 0.71, "least_direct_gap_at": "zone-boundary point k = (0.5, 0, 0)", "band_gap_with_spin_orbit_eV": null}, "structure": {"cell": {"a": 7.644, "b": 3.992, "c": 15.384}, "sites": [["Th", "4c", 0.2498, 0.25, 0.0432], ["Np", "4c", 0.4062, 0.25, 0.7893], ["S", "4c", 0.1254, 0.25, 0.4265], ["S", "4c", 0.3252, 0.25, 0.2245], ["S", "4c", 0.4903, 0.25, 0.6011]], "relaxed_in": "r²SCAN", "starting_structure": "a calculated one from the Alexandria database"}, "ground_state": {"method": "r²SCAN", "program": "dft", "energy_above_hull_meV_per_atom": 0, "band_gap_eV": 0.0, "band_gap_with_spin_orbit_eV": 0.0, "magnetic_order": "antiferromagnetic"}, "notes_on_the_results": {"notes": ["The remaining notes are on the crystal's structure and ground state.", "The ground state's bands, in r²SCAN, touch or overlap only slightly, and that functional can close a real gap.", "Spin–orbit coupling takes the ground state's density of states at the Fermi level from 0.08 to 0.10 per eV per atom."]}, "run_times": {"this_property": ["HSE06 single point with band energies, 3 runs (20 atoms, 32 k-points, spin-polarised): from 14 min (bands at 4 k-points) to 23 min (bands at 9 k-points) on 32 vCPUs (Intel Xeon), summing to 53 min.", "PBEsol+U single point, 2 runs (20 atoms, 6 k-points, spin-polarised): 65 s to 5.0 min each on 4 vCPUs (Intel Xeon).", "PBEsol+U search for the lowest filling of the orbitals (20 atoms, 6 k-points, spin-polarised, light settings): 3.4 min on 4 vCPUs (Intel Xeon).", "Together these used 29 vCPU-hours."]}}